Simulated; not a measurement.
{"formula": "Cs2LiScCl6", "space_group": "R-3m", "property": "point defect", "of": {"defect": "Zr on Sc's site", "site": ["Sc", "3b", 0, 0, 0.5]}, "method": {"name": "DD-RSH-CAM supercell at one k-point, with the atoms held where r²SCAN+rVV10 left them after a search in PBEsol, and corrected for its size", "program": "VASP 6.6.1, with our DFT code for the band gap and the permittivities, and pydefect 0.10.1 for the correction", "known_error": "Seventeen donors' levels were 0.19 eV from measured ones on average, but the six deeper than 0.1 eV were 0.4 off and the worst 1.7."}, "notes": ["Charges from +1 to −1 were calculated, in a supercell of 60 atoms whose images lie 12.5 Å apart. There, at one mean-value k-point, away from Γ, VASP relaxed twelve defect structures with PBEsol, and then, with r²SCAN+rVV10, the best at each charge that the defect held. A relaxation stops, often at its first step in the second functional, once it is predicted to gain under 4 meV more in the first or 8 meV in the second, and that gain is counted. One that runs out of steps may have up to 50 meV left. The size correction (after Kumagai and Oba) uses a static permittivity of 7.4 to 8.5 by axis. Of two sites it is on the one that is lowest at a charge of +1, by 0.02 eV in PBEsol. Its other charges were started only there, and on another site its levels may differ.", "VASP then ran DD-RSH-CAM on four of the defect's structures and on the perfect cell, with the atoms held. Those are the states that were stable in r²SCAN or might become so, with any other spin that lay lowest in PBEsol but that neither of the two could hold, and the hybrid hasn't tested any other charge. The valence-band top is the perfect cell's highest level, moved by r²SCAN's step from its k-point to the true top, and the gap of 7.8 eV is DD-RSH-CAM's by our DFT code. DD-RSH-CAM's share of exact exchange falls from 100% at short range to 34% at long range, which is the inverse of the crystal's electronic permittivity, and is half way between at 0.4 Å.", "Each charge's spin was chosen at a k-point that splits degenerate levels, and in PBEsol unless another came close there, so a higher one may be the true one. Only the nearest neighbours are listed, so longer bonds may be left out.", "The remaining notes are on the crystal's structure and ground state.", "The gap of a halide in r²SCAN+rVV10 is typically 25 to 35% too narrow, by our tests."], "caution": "Some of these results are doubtful; see the notes after them.", "values": {"host_band_gap_eV": 7.77, "stable_charges": [1, 0, -1], "further_charges_may_be_stable": true, "transition_levels": [{"charges": "+1/0", "above_valence_band_eV": 5.04, "below_conduction_band_eV": 2.73}, {"charges": "0/-1", "above_valence_band_eV": 7.28, "below_conduction_band_eV": 0.49}]}, "structure": {"cell": {"a": 7.224, "c": 35.647}, "sites": [["Cs", "6c", 0, 0, 0.1261], ["Cs", "6c", 0, 0, 0.2893], ["Li", "6c", 0, 0, 0.4109], ["Sc", "3a", 0, 0, 0], ["Sc", "3b", 0, 0, 0.5], ["Cl", "18h", 0.1588, 0.8412, 0.4583], ["Cl", "18h", 0.1627, 0.8373, 0.0401]], "relaxed_in": "r²SCAN+rVV10", "starting_structure": "a measured one from the Crystallography Open Database"}, "ground_state": {"method": "r²SCAN+rVV10", "program": "our DFT code", "energy_above_hull_meV_per_atom": 0, "magnetic_order": "none"}, "notes_on_the_results": {"notes": ["As the Fermi level rises through the gap, the defect's charge goes from +1 to 0, then −1. (+1/0) lies 5.04 eV above the valence-band top and 2.73 eV below the conduction-band bottom. (0/−1) lies 7.28 eV above the valence-band top and 0.49 eV below the conduction-band bottom.", "Counting from the valence-band top, the study from r²SCAN+rVV10's energies, in HSE06's gap of 5.4 eV, has (+1/0) at 4.02 eV. That puts (+1/0) 1.39 eV below HSE06's conduction-band bottom.", "At a charge of +1, it has 6 Cl at 2.47 Å, where Sc had 6 Cl at 2.48 Å. At a charge of 0, with one unpaired electron and 96% of the atoms' spin on one Zr, it has 6 Cl at 2.53 Å, where Sc had 6 Cl at 2.48 Å. At a charge of −1, with two unpaired electrons and 96% of the atoms' spin on one Zr, it has 6 Cl at 2.55 Å, where Sc had 6 Cl at 2.48 Å.", "At a charge of −1, DD-RSH-CAM leaves a force of 0.9 eV/Å, net of any in the perfect cell, on an atom, so that state might gain up to some tenths of an eV by relaxing.", "Where Zr has a partly filled d or f shell, its levels are less sure, since its structures and spins come from semilocal functionals, and a hybrid too can misplace such a shell. At a charge of −1 the extra electrons spread widely from each of the search's usual starting structures that settled in PBEsol, whose conduction band lies too low. A DX centre isn't ruled out.", "In the study in r²SCAN, the last electron at a charge of −1 is bound hardly more deeply, if at all, than one that traps itself in the perfect crystal, which gains 0.75 eV with its self-interaction avoided. So it may belong or pass to the host, and that charge may not be stable."]}, "run_times": {"this_property": ["Our DFT code, r²SCAN DFPT permittivity and Born charges with their ground state (20 atoms, 25 k-points, further k-points of its own for the field's response): 18 s on 16 vCPUs (AMD EPYC).", "Our DFT code, RPA@r²SCAN dielectric matrix at one q-point with its ground state (20 atoms, 4 k-points, 2,240 empty bands, 100 eV screening cutoff): 3.0 min on 16 vCPUs (Intel Xeon).", "Our DFT code, DD-RSH-CAM single point (20 atoms, 16 k-points): 65 s on 16 vCPUs (Intel Xeon).", "Our DFT code, r²SCAN single point, 2 runs (20 atoms): 8 s (25 k-points) and 22 s (108 k-points) on 4 vCPUs (AMD EPYC).", "Our DFT code, r²SCAN single point with band energies (20 atoms, 25 k-points, bands at 26 k-points): 11 s on 16 vCPUs (AMD EPYC).", "Our DFT code, r²SCAN single point with band energies (20 atoms, 25 k-points, bands at 3 k-points): 10 s on 4 vCPUs (AMD EPYC).", "Our DFT code, HSE06 single point (20 atoms, 16 k-points): 31 s on 16 vCPUs (AMD EPYC).", "Our DFT code, r²SCAN single point with band energies (20 atoms, 32 k-points, bands at 4 k-points): 24 s on 4 vCPUs (Intel Xeon).", "Our DFT code, r²SCAN DFPT Γ-point phonons, permittivity and Born charges with their ground state (20 atoms, 25 k-points, further k-points of its own for the field's response): 31 s on 16 vCPUs (AMD EPYC).", "pydefect, finite-size charge corrections, 15 runs: 2 to 3 s each on 4 vCPUs (AMD EPYC), summing to 40 s.", "Its runs, timed or not, include those on the perfect crystal, and the semilocal search for the defect's structures."]}}